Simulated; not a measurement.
{"material": "amorphous SiO₂/largely crystalline HfO₂ with an oxide layer of 75% Li and 25% Y", "family": "dipole layers between amorphous silica and largely crystalline hafnia", "design": {"dopant": "Y", "codopant": "Li", "share": 75}, "added_cations_1e14_per_cm2": {"Li": 5.44, "Y": 1.81}, "method": "Learned potentials made this structure. NEP89 quenched the two films, and PET-MAD relaxed them, and then, with every mass set to 25 u, melted the middle of the stack at 5000 K, held it at 3200 K for 4.5 ps, cooled it to 1400 K in 9 ps and then to 100 K, and relaxed it. r²SCAN at 500 eV (PAW, Γ point, dipole correction) then relaxed it for up to 12 steps, towards 0.12 eV/Å. Atoms tagged 0 stayed where the potentials put them, and those tagged 2 moved as one body. The undoped stacks' and crystalline oxides' values were calculated beforehand in the DFT code, with the same PAW files. A threshold shift is the vacuum step of a blank, which is the same stack with a layer of HfO₂, less this stack's.", "check_against_measurements": "This method missed its check: for six elements, differences between mean shifts were 0.32 V off, where 0.25 was allowed and predicting no change gives 0.44. That supports a large change's direction, and not its size. The other quantities are unchecked. No measured shift was compared for Li. Measured with Y alone, in other stacks: −0.14 V for 0.1 nm of its oxide, and −0.22 V for 0.7 nm (Zheng et al., IEEE Transactions on Electron Devices, 2022).", "limits": "There is no silicon channel, gate metal or fixed charge, and the layer was put at the interface by hand. The potentials have no explicit long-range electrostatics. PET-MAD's energies favour large dipoles more than r²SCAN's do, so it probably exaggerates differences between layers. The slab's free faces can set its gap. The melt's height is fixed by an assumed volume for each oxide, which the added thickness mostly repeats.", "note": "This is one small glass. Its step scatters from glass to glass by 0.6 to 1.2 V, depending on the layer, so only the mean of many is a prediction. A state's shares are as the DFT code divides it among the atoms, and another division would give other shares.", "zero_of_the_shifts": "The blank only adds HfO₂ to HfO₂, which should shift nothing, yet its vacuum step lies 0.26 ± 0.05 V from that of the stack with no layer, for an unknown cause. So the zero of these shifts is unsure by about that much, and those from the blank were mostly more negative than the measured ones.", "threshold_shift_of_all_cells_V": {"mean": -0.751, "standard_error": 0.082, "cells": 127, "mean_from_the_stack_with_no_layer": -0.49}, "r2SCAN": {"vacuum_step_hafnia_less_silica_eV": -0.754, "slab_gap_eV": 4.377, "highest_filled_state_shares": {"Si": 0.02, "O": 0.94, "Hf": 0.02, "Y": 0.0, "Li": 0.02}, "lowest_empty_state_shares": {"Si": 0.0, "O": 0.4, "Hf": 0.6, "Y": 0.0, "Li": 0.0}, "threshold_shift_V": -1.388, "largest_force_left_eV_per_angstrom": 0.119, "dopants": {"Li": {"effective_coordination_number": 3.15, "oxygen_bond_angstrom": 1.976, "share_of_its_oxygens_on_Si": 0.7, "share_of_its_oxygens_on_Hf": 0.6}, "Y": {"effective_coordination_number": 5.42, "oxygen_bond_angstrom": 2.303, "share_of_its_oxygens_on_Si": 0.55, "share_of_its_oxygens_on_Hf": 0.55}}, "Si_O_Si_bridges": 39, "oxygens_on_one_Si": 18, "O_O_bonds": 0}, "structure_from_the_learned_potentials": {"cell_angstrom": [10.5, 10.5, 28.0], "elements": "Si Si O O O Si O Si Si O O Si O O Si O O O O O O Si O O Si Si Si Si O O O Si O O O O Si O Si O O O O O Si O O O Si O O Si O Si O O Si O O O Si O Si O O O O O Si O Si O Hf O Hf O O O O O O O O O Hf Hf Hf Hf O O O O O O O Hf Hf Hf O O O O O Hf Hf O O O O Hf O Hf O O O Hf O Hf Hf O Hf O O Hf O O O O Hf Hf Hf O Hf O O O O O Hf O Hf O O O Y O Li Li Li O Y O O O Li Li O Li", "tags": "11010011101110000100101101000010011000100000001101111100010111110011101111111111112121212122211211222122222122221212212212121221212111212111122211111111111111", "positions_angstrom": [[8.316, 0.814, 15.737], [5.755, 7.513, 9.608], [6.332, 1.3, 5.284], [1.385, 8.351, 10.498], [5.314, 8.679, 8.491], [4.929, 1.329, 6.138], [4.718, 1.474, 12.068], [7.806, 3.552, 10.583], [4.146, 9.341, 14.149], [9.841, 3.925, 7.011], [6.228, 3.275, 10.827], [5.845, 7.972, 16.376], [0.228, 3.892, 11.689], [1.359, 10.039, 5.531], [8.41, 9.022, 7.478], [3.289, 8.158, 5.711], [5.456, 6.79, 6.507], [8.26, 4.739, 11.612], [3.045, 9.826, 7.724], [9.927, 9.384, 7.049], [4.518, 6.568, 10.141], [8.284, 3.799, 7.473], [4.04, 10.377, 10.06], [3.775, 0.357, 14.579], [10.483, 0.13, 6.176], [9.746, 5.272, 12.002], [7.74, 1.018, 6.058], [6.879, 6.454, 7.202], [4.402, 2.863, 6.218], [0.426, 1.409, 7.046], [0.724, 1.266, 11.235], [3.821, 6.833, 6.49], [3.861, 0.31, 5.447], [1.878, 5.378, 14.705], [7.36, 5.208, 14.382], [8.003, 7.577, 6.873], [0.567, 2.962, 7.437], [3.082, 6.84, 7.968], [0.033, 2.547, 10.588], [7.867, 2.301, 7.045], [8.279, 9.181, 9.07], [9.19, 0.723, 5.305], [6.716, 6.516, 8.821], [3.444, 5.372, 5.864], [4.472, 10.071, 8.497], [1.948, 3.514, 6.863], [5.916, 3.251, 13.406], [6.506, 0.106, 10.744], [2.856, 9.693, 6.093], [1.965, 6.505, 12.401], [8.89, 2.335, 10.776], [3.428, 5.809, 9.144], [6.619, 8.126, 10.814], [5.9, 4.558, 14.416], [8.104, 3.951, 9.064], [0.556, 2.949, 9.055], [3.469, 4.04, 6.813], [2.92, 8.324, 14.366], [7.447, 10.14, 6.84], [8.025, 1.296, 14.233], [5.093, 3.051, 11.988], [4.668, 9.453, 12.554], [1.383, 6.836, 10.912], [10.259, 6.415, 10.97], [3.98, 4.497, 8.318], [5.157, 0.792, 7.671], [2.09, 5.654, 9.999], [8.794, 9.646, 11.633], [5.012, 0.042, 11.394], [7.414, 4.981, 6.777], [7.643, 9.425, 10.578], [9.895, 5.866, 13.497], [8.886, 5.782, 15.548], [8.387, 2.131, 16.726], [7.613, 1.229, 18.594], [6.118, 0.1, 19.178], [9.618, 10.326, 15.584], [0.412, 5.116, 18.002], [1.123, 1.669, 14.163], [0.69, 9.21, 17.594], [8.146, 4.945, 17.297], [9.179, 10.383, 18.668], [2.473, 9.525, 22.707], [10.254, 7.279, 16.003], [2.471, 2.841, 21.182], [4.267, 10.357, 18.66], [5.971, 8.09, 21.188], [9.115, 8.956, 17.15], [4.222, 6.687, 20.702], [5.62, 3.887, 15.871], [9.473, 9.521, 22.712], [7.721, 9.209, 20.895], [2.471, 1.465, 22.654], [0.954, 1.872, 17.28], [5.424, 8.808, 15.045], [4.224, 0.176, 22.279], [1.205, 7.313, 14.199], [2.436, 1.44, 15.749], [2.472, 6.716, 22.657], [0.722, 9.208, 20.892], [0.724, 6.688, 20.701], [9.805, 4.047, 15.449], [0.721, 3.959, 20.889], [5.972, 2.842, 21.182], [7.723, 0.174, 22.28], [2.469, 4.274, 22.708], [7.72, 6.689, 20.701], [0.27, 8.777, 13.311], [4.22, 1.438, 20.698], [7.722, 5.425, 22.281], [0.724, 1.437, 20.696], [9.472, 2.841, 21.182], [9.35, 2.581, 19.086], [5.973, 4.27, 22.711], [2.435, 10.486, 19.376], [4.221, 5.425, 22.283], [7.723, 1.437, 20.697], [3.513, 5.17, 15.862], [0.722, 5.424, 22.28], [9.472, 6.712, 22.655], [0.681, 0.418, 18.709], [4.222, 3.959, 20.894], [3.077, 3.189, 15.272], [9.472, 8.091, 21.186], [5.162, 6.485, 16.43], [4.225, 9.211, 20.89], [9.472, 1.461, 22.65], [7.397, 10.4, 16.748], [2.473, 8.092, 21.185], [4.119, 6.67, 18.432], [0.723, 0.176, 22.278], [2.523, 7.736, 19.155], [0.868, 7.067, 18.15], [4.018, 4.694, 17.871], [5.971, 9.519, 22.716], [4.975, 8.556, 17.723], [9.472, 4.272, 22.709], [6.037, 6.097, 18.865], [6.139, 4.449, 17.783], [4.625, 5.473, 14.077], [9.997, 3.494, 17.413], [5.973, 1.459, 22.649], [7.722, 3.959, 20.892], [5.969, 6.71, 22.657], [10.04, 0.271, 13.233], [2.554, 6.635, 16.942], [10.153, 8.414, 11.507], [7.977, 6.4, 18.865], [5.38, 1.552, 14.415], [3.729, 3.88, 12.002], [1.867, 3.643, 13.379], [3.8, 0.966, 17.172], [7.478, 7.722, 16.461], [6.297, 2.866, 18.93], [3.828, 5.881, 12.381], [1.735, 10.142, 10.351], [9.442, 7.659, 18.751], [8.344, 3.166, 14.48]]}, "structure_after_r2SCAN": {"cell_angstrom": [10.5, 10.5, 28.0], "elements": "Si Si O O O Si O Si Si O O Si O O Si O O O O O O Si O O Si Si Si Si O O O Si O O O O Si O Si O O O O O Si O O O Si O O Si O Si O O Si O O O Si O Si O O O O O Si O Si O Hf O Hf O O O O O O O O O Hf Hf Hf Hf O O O O O O O Hf Hf Hf O O O O O Hf Hf O O O O Hf O Hf O O O Hf O Hf Hf O Hf O O Hf O O O O Hf Hf Hf O Hf O O O O O Hf O Hf O O O Y O Li Li Li O Y O O O Li Li O Li", "tags": "11010011101110000100101101000010011000100000001101111100010111110011101111111111112121212122211211222122222122221212212212121221212111212111122211111111111111", "positions_angstrom": [[8.789, 0.734, 15.593], [5.778, 7.53, 9.615], [6.332, 1.3, 5.284], [1.452, 8.383, 10.287], [5.314, 8.679, 8.491], [4.929, 1.329, 6.138], [4.722, 1.521, 11.897], [7.865, 3.591, 10.594], [4.57, 9.382, 14.06], [9.841, 3.925, 7.011], [6.278, 3.376, 10.805], [6.366, 7.942, 16.154], [0.35, 3.886, 11.634], [1.359, 10.039, 5.531], [8.41, 9.022, 7.478], [3.289, 8.158, 5.711], [5.456, 6.79, 6.507], [8.397, 4.815, 11.544], [3.045, 9.826, 7.724], [9.927, 9.384, 7.049], [4.541, 6.579, 10.13], [8.284, 3.799, 7.473], [4.055, 10.377, 10.041], [4.338, 0.413, 14.514], [10.483, 0.13, 6.176], [9.91, 5.276, 11.905], [7.74, 1.018, 6.058], [6.879, 6.454, 7.202], [4.402, 2.863, 6.218], [0.426, 1.409, 7.046], [0.792, 1.256, 11.175], [3.821, 6.833, 6.49], [3.861, 0.31, 5.447], [2.402, 5.533, 14.502], [7.876, 4.916, 14.291], [8.003, 7.577, 6.873], [0.567, 2.962, 7.437], [3.082, 6.84, 7.968], [0.081, 2.55, 10.578], [7.867, 2.301, 7.045], [8.279, 9.181, 9.07], [9.19, 0.723, 5.305], [6.716, 6.516, 8.821], [3.444, 5.372, 5.864], [4.472, 10.071, 8.497], [1.948, 3.514, 6.863], [6.141, 3.114, 13.304], [6.582, 0.142, 10.648], [2.856, 9.693, 6.093], [2.221, 6.684, 12.246], [8.946, 2.372, 10.803], [3.463, 5.811, 9.136], [6.662, 8.135, 10.81], [6.355, 4.428, 14.265], [8.104, 3.951, 9.064], [0.556, 2.949, 9.055], [3.469, 4.04, 6.813], [3.274, 8.474, 14.353], [7.447, 10.14, 6.84], [8.444, 1.26, 14.119], [5.164, 3.063, 11.972], [4.877, 9.465, 12.44], [1.504, 6.902, 10.804], [10.39, 6.456, 10.914], [3.98, 4.497, 8.318], [5.157, 0.792, 7.671], [2.116, 5.628, 9.955], [8.868, 9.63, 11.612], [5.1, 0.094, 11.308], [7.414, 4.981, 6.777], [7.692, 9.428, 10.582], [10.222, 5.837, 13.388], [9.394, 5.713, 15.365], [8.938, 2.076, 16.535], [8.181, 1.149, 18.425], [6.712, 0.014, 19.036], [10.081, 10.249, 15.424], [0.968, 5.056, 17.797], [1.545, 1.578, 14.1], [1.236, 9.117, 17.396], [8.709, 4.815, 17.092], [9.739, 10.298, 18.477], [3.085, 9.435, 22.502], [10.731, 7.237, 15.816], [3.083, 2.751, 20.977], [4.859, 10.376, 18.46], [6.582, 8.0, 20.982], [9.643, 8.864, 16.979], [4.833, 6.596, 20.496], [6.072, 3.754, 15.724], [10.084, 9.431, 22.507], [8.333, 9.118, 20.69], [3.082, 1.375, 22.449], [1.496, 1.786, 17.138], [5.888, 8.762, 14.827], [4.835, 0.085, 22.074], [1.611, 7.433, 14.063], [2.933, 1.438, 15.618], [3.084, 6.625, 22.452], [1.333, 9.118, 20.687], [1.336, 6.597, 20.496], [10.452, 3.995, 15.234], [1.333, 3.868, 20.684], [6.583, 2.752, 20.977], [8.334, 0.084, 22.075], [3.081, 4.183, 22.503], [8.332, 6.598, 20.496], [0.572, 8.779, 13.11], [4.832, 1.347, 20.493], [8.334, 5.335, 22.076], [1.336, 1.346, 20.491], [10.084, 2.75, 20.976], [9.953, 2.493, 18.89], [6.585, 4.179, 22.506], [3.022, 10.398, 19.145], [4.833, 5.335, 22.078], [8.335, 1.346, 20.492], [4.002, 5.181, 15.671], [1.334, 5.334, 22.075], [10.084, 6.622, 22.45], [1.245, 0.317, 18.54], [4.834, 3.869, 20.689], [3.375, 3.254, 15.197], [10.084, 8.001, 20.981], [5.702, 6.45, 16.237], [4.837, 9.121, 20.686], [10.084, 1.37, 22.445], [7.87, 10.349, 16.609], [3.085, 8.001, 20.98], [4.714, 6.646, 18.243], [1.334, 0.085, 22.073], [3.109, 7.682, 18.972], [1.451, 7.013, 18.008], [4.58, 4.688, 17.697], [6.583, 9.429, 22.511], [5.538, 8.547, 17.5], [10.084, 4.181, 22.504], [6.639, 6.044, 18.645], [6.663, 4.373, 17.602], [5.173, 5.46, 13.933], [10.568, 3.429, 17.235], [6.585, 1.369, 22.444], [8.334, 3.869, 20.687], [6.581, 6.62, 22.452], [10.352, 0.26, 13.08], [3.104, 6.609, 16.796], [10.239, 8.43, 11.368], [8.578, 6.262, 18.683], [5.905, 1.624, 14.626], [3.82, 3.916, 12.085], [1.908, 3.681, 13.463], [4.401, 1.071, 17.034], [8.001, 7.673, 16.203], [6.869, 2.791, 18.743], [4.004, 5.839, 12.392], [1.87, 10.157, 10.243], [10.001, 7.574, 18.572], [8.828, 3.078, 14.603]]}, "run_times": ["melt and quench of 2 cells with the learned potential PET-MAD, 64 runs (158 atoms): 1,985 to 5,179 s each on 4 vCPUs (AMD EPYC, Intel Xeon).", "r²SCAN relaxation, 127 runs (158 atoms): 90 to 595 s each on 16 vCPUs (AMD EPYC, Intel Xeon).", "HSE06 single point, 4 runs (158 atoms): 403 to 1,016 s each on 16 vCPUs (AMD EPYC, Intel Xeon)."]}